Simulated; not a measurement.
{"property": "capture of carriers at a defect's level", "host": "α-quartz SiO₂", "formula": "SiO2", "space_group": "P3_221", "defect": "Hf on a site of Si next to an interstitial Cu", "symbol": "Hf_Si–Cu_i", "level": "(0/-1)", "method": "Every value is calculated by DFT, and not measured, in our plane-wave PAW DFT code. Each is under its method's name: the screened hybrid HSE06; DD-r²SCAN, which is r²SCAN with a share of 1/ε∞ = 0.417 of unscreened exact exchange; the middle-range hybrid HISS; or plain r²SCAN, whose gap is too narrow. The cell has 144 sites, on r²SCAN's lattice, with one mean-value k-point and smooth cutoffs centred on 510 eV (HSE06 and HISS) and 540 eV (DD-r²SCAN and r²SCAN). Each charge's start came from a search of many sites, shapes and spins in r²SCAN and HSE06, on an earlier build. HSE06 relaxed those starts. To find two states that a downhill path joins, one charge's structure is then given the other charge and relaxed. Each method relaxed both states at those spins, and followed each along the line through the minima, with closed shells kept unpolarised. Lower electronic states were searched for at both minima's structures, and not at the other points. The points take a looser SCF tolerance than the default, which moved a test's energy by under 0.2 meV. Where the carrier leaves its orbital on the defect, the difference of the two curves is extended as a straight line. Levels have Kumagai and Oba's correction (Phys. Rev. B 89, 195205), and count from that method's own band edges. The ions beyond the cell are added, as a second vibration that a point charge displaces, to the relaxation energies, Huang–Rhys factors, light, barriers and cross-sections. Cross-sections follow Alkauskas, Yan and Van de Walle (Phys. Rev. B 90, 075202), on each method's anharmonic curves. All take HSE06's electron–phonon coupling with the bands within 26 meV of the edge, uncorrected for the cell's charge, and a point charge's Sommerfeld factor at HSE06's harmonic mean mass. That analysis is by our own code. There is no spin–orbit coupling, dispersion term, vibrational entropy or narrowing of the gap by vibrations.", "lab_check": {"result": "This kind missed most of the marks that were set before it was compared with measurements. Only its levels passed. The figures are HSE06's, mostly for Si, Ge and GaN, and no gate oxide or silicon nitride was checked.", "levels": "Passed in HSE06 and DD-r²SCAN, and missed in the other two. 55 of 57 were found, and missed by 0.13 eV on average (10% of the gap), and by up to 0.67. DD-r²SCAN's missed by 0.13, HISS's by 0.18 and r²SCAN's by 0.28. Differences within a host missed by 0.14 eV, which is 90% of their mean size, though those over 0.2 eV had the right sign in 93% of pairs. The only three in oxides (Ga₂O₃ and ZnO) were all about 0.4 eV too shallow (34 to 71% of their depth). HSE06's gaps of GaN and AlN are 8% too narrow, and the other hybrids' 5 to 16% too wide. Oxides' gaps may be further off.", "relaxation_energies": "Missed. 20 were too large by 0.17 eV on average (53% of the measured mean), as an offset and not a factor, and the other hybrids' were larger still. In GaN about 0.07 eV of that comes from how the measured ones are defined. Changes within a host were good to 28%, and those over 0.1 eV had the right sign in 96% of pairs. Ten phonon energies were 37% too low, largely as they leave out the ions beyond the cell.", "light": "Missed. All 16 energies were too low, by 0.45 eV on average (17%; DD-r²SCAN's missed by 12% and HISS's by 11%) and by up to 1.3 in ZnO, though changes over 0.2 eV within a host all had the right sign. Ten widths in GaN were within 11% on average, but their order was unreliable.", "cross_sections": "Missed badly. 30 of 44 got a value. The 16 that release under three times their relaxation energy were off by a median factor of 10, and by up to 10⁵. The other 14 were off by a median factor of about 6,000, and by up to 10¹⁰ or more, nearly all too low, as were all 7 at attractive centres.", "barriers": "Missed. The cross-sections' own had a value for only 11, which missed by 0.02 eV on average, or as much as their size. Of the 16 classical barriers on the curves, 8 were under 0.1 eV, and the rest were 0.12 to 2.3 eV. So a high barrier or a small cross-section here doesn't show that the real capture is slow."}, "known_error": "A random sample, of 69 levels of 25 defects, was repeated in HSE06 in a cell about twice as large, at one k-point. In gaps over 2 eV the levels moved by 0.3% of the gap on average, the relaxation energies by 1.5% of their mean and the barriers by 5% of theirs. In narrower gaps those were 1.3%, 7% and 27%, the last mostly in a few cases. Cross-sections typically moved under twofold, but at worst by over 10⁵ (in Ge). By the later, fuller set of those repeats, about one in nine distances between the minima, and one in seven Huang–Rhys factors, moved by 10% or more. Searching 26 crossings in all coordinates changed their barriers by about 20% of their mean, and lowered 5 by over 0.1 eV. In a small cell, VASP's HSE06 repeated 172 sums of the two relaxation energies to 0.3% of their mean in the wider gaps, and to 0.5% in the narrower. In one more it ended in another electronic state, and was 55% higher. A barrier that rests on an extended curve is rough. Searching 61 defects again, with three times the random moves, found a lower state at 7 of their 183 stable charges (4%).", "definitions": "Q is the mass-weighted distance along the straight line from the higher charge's minimum (x = 0) to the lower's (x = 1). A charge's relaxation energy is its energy at the other's structure above its own minimum. Its phonon energy is from the cell's curvature along Q about that minimum, and its Huang–Rhys factor counts the phonons in its relaxation. A barrier on the curves is the least classical energy at which the two states meet, with the carrier at its band's edge. Tunnelling or a crossing off the line can make a real activation energy far lower, and a repulsive centre's field adds to it. Marcus's is (released − λ)²/4λ, for the mean relaxation energy λ, where the two are within twofold. A capture is inverted if it releases more than the final charge's relaxation energy. Light's energies are vertical ones, between the level and that band's edge. They're given where they lie in the gap and both charges keep the carrier on the defect, and don't show that it glows. A width is at half height, for a Gaussian. It takes one vibration along the line for all those in the cell, and so is narrower than they would give wherever soft and stiff ones both take part. A cross-section is for direct capture by many phonons alone, into one final structure, and is the coefficient over √(3kT/m), with the density-of-states mass. It leaves out capture through excited or hydrogen-like states, other vibrations, Auger capture and light, so a real one can be far larger. The carrier is taken to be in its band, though many oxides trap holes by themselves. A host's atom between the sites, with an empty site beside it, has sometimes just swung aside by about 1 Å, with its bonds whole. A small v is a vacancy.", "notes_with_values_in_HSE06_unless_they_name_another_method": ["Some of these results are doubtful; see the notes after them."], "band_gap_eV": {"HSE06": 7.82, "DD-r²SCAN": 10.58, "HISS": 8.97, "r²SCAN": 6.61}, "level_above_valence_band_eV": {"HSE06": 3.99, "DD-r²SCAN": 5.79, "HISS": 4.74, "r²SCAN": 3.16}, "distance_between_the_minima_u½Å": {"HSE06": 3.43, "DD-r²SCAN": 3.25, "HISS": 3.42, "r²SCAN": 3.55}, "longest_move_of_an_atom_Å": {"HSE06": 0.3, "DD-r²SCAN": 0.25, "HISS": 0.29, "r²SCAN": 0.31}, "part_of_each_relaxation_energy_from_ions_beyond_the_cell_eV": 0.33, "states": [{"charge": 0, "net_spin_μB": 1, "structure_in_HSE06": "One Si lies between the sites, with 4 O at 1.56 to 1.67 Å. One O lies between the sites, with 1 Si at 1.56 Å and 1 Hf at 2.06 Å. One Cu lies between the sites, with 3 O at 2.06 to 2.59 Å and 1 Si at 2.35 Å. One Hf lies on a 4-fold site of Si, with 5 O at 1.94 to 2.06 Å. A 4-fold site of Si is empty, 1.02 Å from the Si, 2.57 Å from the O and 1.94 Å from the Cu. A 2-fold site of O is empty, 2.61 Å from the Si, 4.13 Å from the O and 1.36 Å from the Cu. The two empty sites are 1.61 Å apart.", "relaxation_energy_eV": {"HSE06": 1.13, "DD-r²SCAN": 1.18, "HISS": 1.22, "r²SCAN": 1.07}, "phonon_energy_meV": {"HSE06": 25, "DD-r²SCAN": 27, "HISS": 26, "r²SCAN": 24}, "Huang_Rhys_factor": {"HSE06": 34.0, "DD-r²SCAN": 35.0, "HISS": 36.0, "r²SCAN": 33.0}}, {"charge": -1, "net_spin_μB": 0, "structure_in_HSE06": "One Si lies between the sites, with 4 O at 1.56 to 1.67 Å. One O lies between the sites, with 1 Si at 1.56 Å and 1 Hf at 2.04 Å. One Cu lies between the sites, with 3 O at 2.08 to 2.68 Å and 1 Si at 2.20 Å. One Hf lies on a 4-fold site of Si, with 5 O at 1.94 to 2.04 Å. A 4-fold site of Si is empty, 1.04 Å from the Si, 2.60 Å from the O and 1.74 Å from the Cu. A 2-fold site of O is empty, 2.63 Å from the Si, 4.17 Å from the O and 1.11 Å from the Cu. The two empty sites are 1.61 Å apart.", "relaxation_energy_eV": {"HSE06": 1.23, "DD-r²SCAN": 1.37, "HISS": 1.34, "r²SCAN": 1.17}, "phonon_energy_meV": {"HSE06": 25, "DD-r²SCAN": 29, "HISS": 27, "r²SCAN": 24}, "Huang_Rhys_factor": {"HSE06": 38.0, "DD-r²SCAN": 38.0, "HISS": 40.0, "r²SCAN": 38.0}}], "electron_capture": {"reaction": "Hf_Si–Cu_i(0) + e⁻ → Hf_Si–Cu_i(-1)", "centre": "neutral", "energy_released_eV": {"HSE06": 3.83, "DD-r²SCAN": 4.79, "HISS": 4.24, "r²SCAN": 3.45}, "Marcus's_barrier_eV": {"HSE06": 1.5, "DD-r²SCAN": 2.42, "HISS": 1.71, "r²SCAN": 1.21}, "emitted_light_eV": {"HSE06": 2.6, "DD-r²SCAN": 3.43, "HISS": 2.89, "r²SCAN": 2.28}, "its_width_at_0_K_eV": {"HSE06": 0.59, "DD-r²SCAN": 0.63, "HISS": 0.62, "r²SCAN": 0.58}, "absorbed_light_that_frees_the_carrier_eV": {"HSE06": 4.96, "DD-r²SCAN": 5.98, "HISS": 5.45, "r²SCAN": 4.52}, "doubts_on_the_cross_section": "In HSE06 the capture releases over three times its relaxation energy, where one vibration gives far too little, and other routes usually take over.", "direct_multiphonon_cross_section_at_300_K_cm²": {"HSE06": "under 1e-24", "DD-r²SCAN": "under 1e-24", "HISS": "under 1e-24", "r²SCAN": 1.4e-23}, "in_HSE06": {"coupling_eV_per_u½Å": 0.02, "coupling_taken_at": "Hf_Si–Cu_i(-1)", "Sommerfeld_factor_at_300_K": 1.0}}, "hole_capture": {"reaction": "Hf_Si–Cu_i(-1) + h⁺ → Hf_Si–Cu_i(0)", "centre": "attractive", "energy_released_eV": {"HSE06": 3.99, "DD-r²SCAN": 5.79, "HISS": 4.74, "r²SCAN": 3.16}, "barrier_rests_on_an_extended_curve_in": "HSE06", "barrier_on_the_curves_eV": {"HSE06": "over 2.5", "DD-r²SCAN": "over 2.5", "HISS": "over 2.5"}, "Marcus's_barrier_eV": {"HSE06": 1.68, "DD-r²SCAN": "over 2.5", "HISS": 2.34, "r²SCAN": 0.93}, "emitted_light_eV": {"HSE06": 2.86, "DD-r²SCAN": 4.6, "HISS": 3.52, "r²SCAN": 2.08}, "its_width_at_0_K_eV": {"HSE06": 0.57, "DD-r²SCAN": 0.58, "HISS": 0.58, "r²SCAN": 0.55}, "absorbed_light_that_frees_the_carrier_eV": {"HSE06": 5.22, "DD-r²SCAN": 7.15, "HISS": 6.08, "r²SCAN": 4.32}, "doubts_on_the_cross_section": "In HSE06 the capture releases over three times its relaxation energy, where one vibration gives far too little, and other routes usually take over. An attractive centre often captures much faster through its hydrogen-like states.", "direct_multiphonon_cross_section_at_300_K_cm²": {"HSE06": "under 1e-24", "DD-r²SCAN": "under 1e-24", "HISS": "under 1e-24", "r²SCAN": 5.5e-22}, "in_HSE06": {"coupling_eV_per_u½Å": 0.0044, "coupling_taken_at": "Hf_Si–Cu_i(0)", "Sommerfeld_factor_at_300_K": 63.0}}, "agreement_between_methods": {"the_level_lies": {"in the gap's upper half": "HSE06, DD-r²SCAN and HISS", "in the gap's lower half": "r²SCAN"}, "the_lower_barrier_on_the_curves_is": {"the electron's": "HSE06, DD-r²SCAN, HISS and r²SCAN"}, "the_electron's_capture_is": {"inverted": "HSE06, DD-r²SCAN, HISS and r²SCAN"}, "the_hole's_capture_is": {"inverted": "HSE06, DD-r²SCAN, HISS and r²SCAN"}, "range_of_λ_among_the_hybrids_as_percent_of_its_mean": 8}, "atoms_in_HSE06": {"orbital_that_takes_the_carrier": "By Löwdin's projections at x = 0.5 and one k-point, which can make like atoms differ, it has 45% on Cu1 (mostly d), 30% on Si2 (mostly p) and 5% on O12 (mostly p), and 1% on the half of the atoms that is furthest from the defect.", "bonds_and_near_distances_that_change_most_Å_from_0_to_-1": ["O9–Cu1 2.198 → 2.619", "Si2–Cu1 2.346 → 2.201", "Si2–O11 1.612 → 1.669", "Si2–O10 1.613 → 1.665", "Si2–O12 1.625 → 1.668", "O9–Si3 1.657 → 1.626"], "columns": "atom | place at x = 0, in Å from the defect's middle | move to x = 1, in Å | moments at x = 0 and 1, in μB | Bader charges likewise", "nearest_atoms": ["O1 | 1.53 -0.80 -0.77 | 0.00 -0.09 0.03 | 0.00 0.00 | -1.57 -1.57", "Hf1 | 1.36 -1.50 -2.70 | 0.00 0.00 0.01 | 0.00 0.00 | 2.78 2.77", "Cu1 | -2.07 0.53 1.21 | 0.19 0.19 -0.13 | 0.43 0.00 | 0.57 0.23", "Si1 | 0.53 -0.12 0.20 | -0.01 -0.04 0.00 | 0.01 0.00 | 3.32 3.32", "Si2 | -1.34 2.38 2.46 | -0.05 0.01 -0.04 | 0.28 0.00 | 2.70 2.35", "O2 | 0.44 1.46 -0.11 | 0.06 -0.06 -0.09 | 0.02 0.00 | -1.68 -1.69", "O3 | -1.01 -0.71 -0.04 | 0.01 -0.07 -0.01 | 0.02 0.00 | -1.64 -1.66", "O4 | 0.79 -0.30 1.80 | 0.06 -0.01 -0.01 | 0.01 0.00 | -1.67 -1.68", "O5 | 0.60 0.08 -3.53 | -0.03 0.01 0.04 | 0.00 0.00 | -1.52 -1.52", "O6 | 1.38 -2.71 -4.27 | 0.00 0.04 -0.01 | 0.00 0.00 | -1.54 -1.54", "O7 | 3.33 -1.53 -2.47 | 0.00 0.01 0.00 | 0.00 0.00 | -1.53 -1.54", "O8 | -0.15 -2.50 -1.87 | 0.00 -0.04 -0.04 | 0.00 0.00 | -1.53 -1.53", "O9 | -4.03 -0.29 1.79 | -0.13 -0.05 0.04 | 0.01 0.00 | -1.65 -1.68", "O10 | 0.19 2.59 2.93 | -0.02 0.08 0.00 | 0.03 0.00 | -1.66 -1.67", "O11 | -1.82 3.73 1.74 | 0.00 0.17 0.14 | 0.06 0.00 | -1.67 -1.68", "O12 | -2.20 1.99 3.78 | 0.05 0.16 0.10 | 0.07 0.00 | -1.66 -1.69", "Si3 | -5.08 0.36 0.69 | -0.02 -0.01 0.01 | 0.00 0.00 | 3.35 3.35"]}, "curves_in_HSE06": {"columns": "x | Q in u½Å | the cell's energy in eV above its own minimum, of Hf_Si–Cu_i(0) | of Hf_Si–Cu_i(-1). Brackets mark a point that the curve leaves out, as one charge's electrons are changing their state there or before it, and a dash one that wasn't obtained.", "points": ["-1.39 | -4.79 | 2.684 | 5.849", "-1.10 | -3.78 | 1.463 | 4.224", "-0.78 | -2.66 | 0.642 | 2.891", "-0.41 | -1.40 | 0.160 | 1.780", "0.00 | 0.00 | 0.000 | 0.895", "0.25 | 0.86 | 0.053 | 0.505", "0.50 | 1.72 | 0.208 | 0.225", "0.75 | 2.58 | 0.456 | 0.057", "1.00 | 3.43 | 0.795 | 0.000", "1.40 | 4.79 | 1.508 | 0.141", "1.82 | 6.23 | 2.499 | 0.597", "2.25 | 7.73 | 3.758 | 1.391", "2.72 | 9.35 | (5.300) | 2.585"]}, "host_crystal": {"primitive_cell_Å": ["4.9192 0.0000 0.0000", "-2.4596 4.2602 0.0000", "0.0000 0.0000 5.4160"], "supercell_matrix": [[-2, 1, 0], [-2, -3, 0], [2, 1, 2]], "nearest_image_Å": 13, "means_over_directions_in_r²SCAN": {"optical_permittivity": 2.4, "static_permittivity": 4.5, "mean_longitudinal_optical_phonon_meV": 124}, "masses_of_one_band_and_valley_in_HSE06": {"electron": {"density_of_states": 0.49, "harmonic_mean": 0.49}, "hole": {"density_of_states": 4.2, "harmonic_mean": 3.0}}}, "notes_on_the_results": {"notes_with_values_in_HSE06_unless_they_name_another_method": ["This Hf_Si–Cu_i(0) lies 0.97 eV above the lowest that was found at that charge, and so is metastable. The level between the two charges' lowest states is at 4.96 eV from the valence band's edge.", "Hf_Si–Cu_i(0) is never the lowest charge (a negative U), by at least 0.55 eV: +1 and -1 are equal at 5.51 eV from the valence band's edge.", "A level that involves a strongly relaxed state can depend on the cell. "]}, "run_times": ["HSE06 relaxation and search for lower electronic states in our DFT code, 4 runs (145 atoms): 21 to 35 s each on one H100.", "HSE06 in our DFT code: both charges' relaxations, the points of both curves, and the searches for lower electronic states (145 atoms): 163 s on one H100.", "HSE06 relaxation of the perfect supercell, and band edges in the primitive cell, in our DFT code (144 atoms): 15 s on one H200.", "HSE06 electron–phonon couplings with the band edges in our DFT code (145 atoms): 126 s on one H100.", "DD-r²SCAN in our DFT code: both charges' relaxations, the points of both curves, and the searches for lower electronic states (145 atoms): 227 s on one H100.", "DD-r²SCAN relaxation of the perfect supercell, and band edges in the primitive cell, in our DFT code (144 atoms): 14 s on one H200.", "HISS in our DFT code: both charges' relaxations, the points of both curves, and the searches for lower electronic states (145 atoms): 191 s on one H100.", "HISS relaxation of the perfect supercell, and band edges in the primitive cell, in our DFT code (144 atoms): 24 s on one H200.", "r²SCAN in our DFT code: both charges' relaxations, the points of both curves, and the searches for lower electronic states (145 atoms): 573 s on 32 vCPUs (AMD EPYC 9755).", "r²SCAN relaxation of the perfect supercell, and band edges in the primitive cell, in our DFT code (144 atoms): 10 s on 32 vCPUs (AMD EPYC)."]}